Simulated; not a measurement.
{"formula": "FeCO3", "space_group": "R-3c", "property": "relaxed structure and ground state", "method": {"name": "vdW-DF2", "program": "VASP 6.6.1", "in_general": "The crystal is relaxed with density functional theory in VASP, a plane-wave PAW code, using vdW-DF2, a nonlocal van der Waals functional, with spin. DFT starts from a learned potential's guess (PET-MAD or PET-OMat) where that lies near the starting structure, and from the starting structure too where the guess goes far. A few collinear magnetic orders are tried wherever a moment survives, and the relaxation keeps the starting symmetry unless such an order lowers it. All this is at 0 K, for perfectly ordered crystals, without zero-point energy, spin–orbit coupling or a Hubbard U. VASP gives the energies, forces and stresses, and our own optimiser moves the atoms and the cell, with the stress corrected for the finite cutoff.", "caveats": ["This functional's exchange is a GGA's, which makes a magnetic insulator's gap far too narrow, or closes it. In our test rev-vdW-DF2 gave NiCl₂ 1.0 eV, where HSE06 gave 4.2."]}, "notes": ["This functional's exchange is a GGA's, which makes a magnetic insulator's gap far too narrow, or closes it. In our test rev-vdW-DF2 gave NiCl₂ 1.0 eV, where HSE06 gave 4.2."], "caution": "Some of these results are doubtful; see the notes after them.", "values": {"volume_Å3_per_atom": 10.38, "density_g_per_cm3": 3.71, "formation_energy_eV_per_atom": -1.373, "band_gap_eV": 0.46, "least_direct_gap_eV": 0.49, "magnetic_order": "antiferromagnetic", "net_spin_moment_μB_per_formula_unit": 0.0, "largest_atomic_spin_moment_μB": 3.35}, "structure": {"cell": {"a": 4.788, "c": 15.684}, "sites": [["Fe", "6b", 0, 0, 0], ["C", "6a", 0, 0, 0.25], ["O", "18e", 0.2724, 0, 0.25]], "relaxed_in": "vdW-DF2", "starting_structure": "a measured one from the Crystallography Open Database", "before_relaxation": {"space_group": "R-3c", "cell": {"a": 4.687, "c": 15.383}, "sites": [["Fe", "6b", 0, 0, 0], ["C", "6a", 0, 0, 0.25], ["O", "18e", 0.2743, 0, 0.25]]}}, "measured": ["Measured at an unlisted temperature: a = 4.687 Å and c = 15.383 Å (Elliot, Acta Crystallographica B, 2010; COD 2104746). The relaxed volume is 6.4% larger. In the measured cell, the relaxed fractional coordinates put every atom within 0.01 Å of its measured place."], "notes_on_the_results": {"notes": ["Relaxed FeCO₃: space group R-3c, 10 atoms in the primitive cell, 10.38 Å³ per atom, 3.71 g/cm³", "Neighbours: Fe has 6 O at 2.19 Å [FeO₆ octahedron]. C has 3 O at 1.30 Å. O has 1 C at 1.30 Å and 2 Fe at 2.19 Å. The shortest Fe–Fe distance is 3.80 Å.", "Formation energy: −1.373 eV per atom, from ferromagnetic bcc Fe (space group Im-3m), graphite (space group P6_3/mmc) and O₂ molecules.", "Magnetism: undecided, since the states that were compared may fill their orbitals differently. The results here are for the one that ends lowest, which is antiferromagnetic, with no net moment. Spins are opposed in all of the Fe–Fe pairs at 3.80 Å and in none at 4.79 Å. The spins form alternating (001) layers, 2.6 Å apart. The moments within atomic spheres, whose radii are about 0.4 of each atom's shortest bond and so grow with it, are Fe ±3.35 μB.", "This is the lowest state found from 11 collinear starts. On the structure to which parallel spins first relaxed, rougher runs with fewer k-points give the states these energies in meV per Fe, by the share of Fe–Fe pairs that are opposed: 1/3 at 3.79 Å and 2/3 at 4.81 Å, −78; 2/3 at 3.79 Å and 2/3 at 4.81 Å, −71; half at 3.79 Å and 2/3 at 4.81 Å, −71; parallel, 0; this order (all at 3.79 Å and none at 4.81 Å), +20. With each relaxed and with the full k-points, this state lies 25 meV per Fe below parallel spins. The order that is lowest in the list ends 6.7 meV per Fe above this one. The list leaves out further states, from +8.5 up. In the list, the states at 0 and +20 are metals.", "The starting symmetry leaves electrons in a partly filled degenerate level, which this order's lower symmetry splits. Parallel spins weren't found with it split alike, so the difference between the two isn't a coupling of spins alone, and isn't counted as one.", "That distortion strains the crystal by up to 1.7% and shifts atoms by up to 0.06 Å, which is averaged out in the structure above. Before that averaging, Fe has 6 O (2 at 2.12 and 4 at 2.23 Å).", "The list is from before parallel spins gained 69 meV per Fe, so its differences hold much of that gain, and aren't couplings of the spins.", "Band gap (vdW-DF2): 0.46 eV, indirect, from a point near k = (0.13, 0.05, 0.3) to the zone-boundary point k = (0, 0, 1.5). The least direct gap is 0.49 eV, at the zone-boundary point k = (0, 0, 1.5). Here k is in the reciprocal axes of the conventional cell."]}, "run_times": {"this_calculation": ["VASP, vdW-DF2 single point, 14 runs (10 atoms): from 35 s (196 k-points, light settings) to 20 min (200 k-points, spin-polarised) on 16 vCPUs, summing to 58 min.", "VASP, vdW-DF2 single point, 10 runs (20 atoms, spin-polarised): from 81 s (98 k-points, light settings) to 21 min (96 k-points) on 32 vCPUs, summing to 1.8 h.", "The learned potential PET-OMat, finite-difference Hessian to precondition DFT's relaxation, 7 runs: from 8 s to 11 s (both of those: 10 atoms) on 4 vCPUs, summing to 68 s.", "VASP, vdW-DF2 relaxation, 4 runs (10 atoms, spin-polarised): from 4.2 min (196 k-points, 4 steps) to 21 min (100 k-points, 7 steps) on 16 vCPUs, summing to 55 min.", "VASP, vdW-DF2 relaxation, 3 runs (20 atoms, 48 k-points, spin-polarised): from 29 min (5 steps) to 44 min (8 steps) on 32 vCPUs, summing to 1.9 h.", "VASP, vdW-DF2 single point with band energies (10 atoms, 200 k-points, bands at 619 k-points, spin-polarised): 26 min on 16 vCPUs (AMD EPYC).", "Together these used 158 vCPU-hours."]}}